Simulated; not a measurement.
{"formula": "Ta2VCr3", "space_group": "R-3m", "property": "barrier to an atom's migration", "of": {"atom": "Cr", "mechanism": "interstitial", "path": "the easiest"}, "method": {"name": "r²SCAN in a supercell, on paths from nudged elastic bands in the learned potential PET-MAD", "program": "The DFT code, with UPET 0.3.1 and ASE 3.30 for the paths", "known_error": ""}, "notes": ["The barrier is the least energy, above the lowest form of one isolated interstitial, at which the hops that were found join into an endless path. The energy to make the interstitial, its binding to other defects, and zero-point motion are left out.", "The supercell has 48 atoms and repeats every 9.8 Å, with the crystal's lattice held. The interstitial is neutral, since the crystal is a metal.", "The potential's own figures and the hops' lengths come from structures that the learned potential PET-MAD relaxed and DFT didn't. The potential was trained on r²SCAN.", "The search follows a limited number of forms and hops, and can miss a lower path.", "Fixed settings of the search for hops, unless a run says otherwise: BFGS relaxes the defect's forms to 0.015 eV/Å or for 150 steps, whichever comes first. Each hop is first relaxed halfway along, in up to 5 of the roomiest ways past the atoms in between. Only hops that may bear on a barrier, and a few more, get a band, by one of those ways. Another way gets one only if its middle lies below that band's top, so a lower way can be missed. A band starts with 5 to 9 images between its ends, and has springs of 1 eV/Å² and the improved tangent. FIRE moves it to 0.3 eV/Å or for 25 steps, and then, with its top image climbing and looser limits for the others, to 0.04 eV/Å or for 80 steps. A band that passes a resting place is split there. A top image that hasn't settled is then moved on its own, by BFGS. A hop is given up if its ends relax to other places, if over 0.12 eV/Å is left on its top image, or if an atom jumps over 2.2 Å between images. In a larger cell BFGS relaxes each form and saddle to 0.01 eV/Å or for 110 steps, with a saddle kept from moving along its unstable mode, or along its band if none is found. It counts as lost there if its fastest atom's distance to one of its 4 nearest neighbours changes by over 0.3 Å. Any band still running 120 minutes into the search is stopped, and so is any relaxation at 180 minutes.", "Fixed settings of the denser bands in PET-MAD: up to 12 hops that still have no saddle, and may decide the easiest path or the barrier that was asked for, get such bands from two starts, and keep the lower. Those have 7 to 35 images between their ends, whatever number the run has set, and springs of 5 eV/Å². FIRE moves them whole for up to 250 steps, and only then do their top images climb, by BFGS. They are given up 220 minutes into the search, and in this potential the search's other two limits on time are 180 minutes longer than usual.", "Fixed settings of DFT's correction of a hop: it takes up to 10 quasi-Newton steps, which start from the potential's force constants and move no atom over 0.2 Å. They end once the next is predicted to change the energy by under 0.02 eV, or 0.06 after the last that is allowed, and that change is added. A saddle whose first forces reach 0.15 eV/Å (rms) is also tested by a step off it, if any step is left.", "The values leave out spin–orbit coupling.", "The remaining notes are on the crystal's structure and ground state.", "r²SCAN puts the magnetic metals Cr, Fe and Co too low in energy beside many of their compounds, so one that has been made can seem unstable, most of all where that element is among its competing phases."], "caution": "Some of these results are doubtful; see the notes after them.", "values": {"barrier_eV": 0.45, "path_crosses_the_crystal": "in the ab plane", "hops_calculated_in_DFT": [{"between": "form A and form B", "atoms_move_by_Å": [1.13, 0.95], "saddle_above_the_lowest_form_eV": 0.45}, {"between": "form C and form D", "atoms_move_by_Å": [1.11, 0.94], "saddle_above_the_lowest_form_eV": 0.67}, {"between": "form B and form C", "atoms_move_by_Å": [2.64, 1.87, 0.95], "saddle_above_the_lowest_form_eV": 0.67}], "energy_above_the_lowest_form_eV": {"form A": 0.0, "form B": 0.3}, "neighbours_of_the_atom_that_moves_farthest": {"at_the_limiting_saddle": "3 Cr at 1.97 to 2.29 Å and 2 Ta at 2.28 to 2.47 Å", "nearest_other_atom_there": "V at 2.53 Å"}, "by_the_learned_potential_alone": {"barrier_without_size_correction_eV": 0.49, "energies_along_the_limiting_hop_without_size_correction_eV": [0.0, 0.08, 0.25, 0.43, 0.49, 0.46, 0.34], "limiting_hop_bows_by_Å": 0.1}}, "structure": {"cell": {"a": 4.89, "c": 12.13}, "sites": [["Ta", "6c", 0, 0, 0.376], ["V", "3a", 0, 0, 0], ["Cr", "9d", 0.5, 0, 0.5]], "relaxed_in": "r²SCAN", "starting_structure": "a calculated one from the Alexandria database"}, "ground_state": {"method": "r²SCAN", "program": "dft", "energy_above_hull_meV_per_atom": 21, "magnetic_order": "none"}, "notes_on_the_results": {"notes": ["As the potential relaxes it in this supercell, without DFT, the interstitial can rest in several forms. Form A is at (0.67, 0.33, 0.08), with 3 Cr at 2.11 Å and 1 Ta at 2.15 Å. Form B, which is 0.33 eV higher, is a pair of Cr atoms 1.89 Å apart, in place of one on a site of Cr. Form C, which is 0.45 eV higher, is at (0.11, 0.56, 0.13), with 2 Cr at 2.10 Å and 2 Ta at 2.14 to 2.40 Å. Form D, which is 0.49 eV higher, is a pair of Cr atoms 1.89 Å apart, in place of one on a site of Cr.", "The barrier isn't corrected for the strain between the defect and its periodic copies, which is often worth 0.1 eV. The potential's correction, from a cell of 288 atoms (17.0 Å), wasn't applied, since its energies shift there against each other by up to 0.22 eV, which is more than strain would explain, so the cell's size may matter more than usual. With the larger cell's energies, the potential's own barrier would go from 0.49 to 0.54 eV. No elastic band was run there, and its forms and saddles were only relaxed again, so one of them may have turned into another.", "On the potential's interstitial and saddle, r²SCAN found forces of 0.19 eV/Å (rms). Relaxing them in r²SCAN moved atoms by up to 0.11 Å. That took 1 step for the interstitial and 3 steps for the saddle.", "Of 40 candidate hops, the potential has a finished band for 14. The search dropped 23 of the 40 beforehand, for lying over about 5 eV halfway or for sliding to another resting place. With no correction for the cell's size, it has the limiting hop's top at 0.49 eV. The lowest hops that this calculation left to the potential are one from form A to form A, of 3.38 Å along ⟨2 −2 1⟩, with its top at 1.33 eV; one from form B to form B, in which 3 atoms move together, by 2.99, 0.95 and 0.95 Å, at 1.33 eV; one from form A to form B, in which 2 atoms move together, by 3.08 and 0.95 Å, at 1.33 eV. Those with no finished band include one from form A to form D, in which 2 atoms move, by 3.31 and 0.94 Å, whose roughly relaxed middle lies at 1.06 eV.", "No barrier is given for all three directions, since DFT didn't settle the saddle in 10 steps from the learned potential's structure.", "In the supercell the potential has 0.49 eV for the saddle that limits its own easiest path, and on the same structures, with no atom moved, a second potential, PET-OMat, has 0.50 eV."]}, "run_times": {"this_property": ["The learned potential PET-MAD, relaxations and nudged elastic bands for an interstitial's hops, then single points of the smaller cell in PET-OMat (49 atoms, at least 14 paths, minima and saddles relaxed again with 289 atoms): 1.7 h on 16 vCPUs (AMD EPYC).", "The learned potential PET-MAD, finite-difference Hessian to precondition DFT's steps, 5 runs (49 atoms): 27 to 50 s each on 4 vCPUs (AMD EPYC), summing to 3.4 min.", "r²SCAN single point, 16 runs (49 atoms, 108 k-points): 47 s to 4.8 min each on 16 vCPUs (Intel Xeon), summing to 40 min.", "Together these used 38 vCPU-hours."]}}